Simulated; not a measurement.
{"formula": "CaLaFeO4", "space_group": "I4mm", "property": "altermagnetism and spin splitting", "method": {"name": "r²SCAN+U (U = 2.5 eV on Fe)", "program": "dft", "known_error": "Its classing of a given order agreed with a second analysis for all 137 antiferromagnets in our tests, so it is as sure as the calculated order and structure."}, "notes": ["In the calculated order, spins are opposed in all of the Fe–Fe pairs at 3.84 Å and in none at 5.43 Å. The real crystal's pattern can be another.", "The remaining notes are on the crystal's structure and ground state.", "In our tests on oxides, the gap in r²SCAN with a U missed measured ones by 0.5 eV on average, and was about as often too wide as too narrow.", "r²SCAN+U can choose the wrong magnetic order, or give one to a crystal that really has none."], "values": {"is_altermagnet": false, "largest_spin_moment_within_a_sphere_μB": 3.84}, "structure": {"cell": {"a": 3.84, "c": 12.389}, "sites": [["Ca", "2a", 0, 0, 0], ["La", "2a", 0, 0, 0.2845], ["Fe", "2a", 0, 0, 0.6307], ["O", "2a", 0, 0, 0.4708], ["O", "2a", 0, 0, 0.8172], ["O", "4b", 0, 0.5, 0.144]], "relaxed_in": "r²SCAN+U (U = 2.5 eV on Fe)", "starting_structure": "a calculated one from the Alexandria database"}, "ground_state": {"method": "r²SCAN+U", "program": "dft", "energy_above_hull_meV_per_atom": 61, "magnetic_order": "antiferromagnetic"}, "notes_on_the_results": {"notes": ["It isn't an altermagnet, since a translation takes one spin's atoms to the other's, which makes the two spins' bands the same at every k-point. None of the orders that were searched is one."]}}